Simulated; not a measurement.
{"formula": "Y2Zr2O5Se2", "space_group": "I4/mmm", "property": "effective masses", "method": {"name": "r²SCAN without spin–orbit coupling or phonons, as the bare bands' conductivity masses, averaged over each edge's carriers at 300 K", "program": "The DFT code and BoltzTraP2 26.3.1", "known_error": "In our tests against HSE06 with spin–orbit coupling, r²SCAN's mean masses were 8% off for the electrons of 12 semiconductors and 13% off for the holes of nine, which were mostly too light."}, "notes": ["A carrier's mass is the harmonic mean over directions.", "The distance to the next band is the least at one k-point, among the states within 0.1 eV of the edge.", "Values are capped at 50 mₑ. A heavier mass is only rough, and the interpolation's noise can make it far too light.", "The remaining notes are on the crystal's structure and ground state.", "The gap in r²SCAN is typically 20 to 30% too narrow, by our tests."], "structure": {"cell": {"a": 3.957, "c": 24.482}, "sites": [["Y", "4e", 0, 0, 0.3334], ["Zr", "4e", 0, 0, 0.08], ["O", "2a", 0, 0, 0], ["O", "8g", 0, 0.5, 0.1044], ["Se", "4e", 0, 0, 0.2069]], "relaxed_in": "r²SCAN", "starting_structure": "a calculated one from the Alexandria database"}, "values": {"electron_mass_mₑ": 0.81, "electron_masses_by_direction_mₑ": {"in the ab plane": 0.54, "along c": "over 50"}, "electron_density_of_states_mass_mₑ": 1.6, "effective_density_of_conduction_states_at_300_K_per_cm3": 5.1e+19, "conduction_bottom_at": "Γ", "distance_to_the_next_conduction_band_eV": 0.02, "hole_mass_mₑ": 0.73, "hole_masses_by_direction_mₑ": {"in the ab plane": 0.48, "along c": "over 50"}, "hole_density_of_states_mass_mₑ": 2.2, "effective_density_of_valence_states_at_300_K_per_cm3": 8.2e+19, "valence_top_at": "Γ", "distance_to_the_next_valence_band_eV": 0.0}, "ground_state": {"method": "r²SCAN", "program": "dft", "energy_above_hull_meV_per_atom": 43, "magnetic_order": "none"}, "notes_on_the_results": {"notes": ["Electrons, whose edge lies at Γ: 0.54 mₑ in the ab plane and 250 along c, with a harmonic mean of 0.81. Their density-of-states mass, with all bands and valleys, is 1.61 mₑ. At the edge's own wavevector, the next band lies 0.04 eV higher. Among the states within 0.1 eV of the edge, that vertical distance falls to about 0.02 eV.", "Holes, whose edge lies at Γ: 0.48 mₑ in the ab plane and 9100 along c, with a harmonic mean of 0.73. Their density-of-states mass, with all bands and valleys, is 2.21 mₑ. Two bands meet at the edge."]}, "run_times": {"this_property": ["r²SCAN single point with band energies, 3 runs (11 atoms, 49 k-points): from 9 s (bands at 35 k-points) to 21 s (bands at 105 k-points) on 4 vCPUs (AMD EPYC), summing to 43 s.", "r²SCAN single point with band energies, 3 runs (11 atoms, 49 k-points): from 10 s (bands at 148 k-points) to 14 s (bands at 320 k-points) on 16 vCPUs (AMD EPYC), summing to 34 s.", "BoltzTraP2, band interpolation and Boltzmann transport (11 atoms, 5 bands, 327 irreducible k-points): 16 s on 4 vCPUs (AMD EPYC).", "Together these used 13 vCPU-minutes."]}}